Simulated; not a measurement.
{"formula": "Rb2Hg3Br8", "space_group": "C2/m", "property": "electric field gradients and quadrupole couplings", "method": {"name": "r²SCAN+rVV10", "program": "dft", "known_error": "These runs use's own PAW data, which differ from the ground state's."}, "notes": ["The gradients are for atoms at rest. Vzz is the tensor's principal value of largest size. A coupling is the size of eQVzz/h, for the isotope's tabulated quadrupole moment Q (Stone, IAEA, INDC(NDS)-0833, 2021). A site's number counts its element's sites in the structure's order.", "Spin–orbit coupling is left out, which can move the gradients at and beside Hg. In our tests it moved some heavy elements' by next to nothing, and Bi's in Bi₂Se₃ by over half.", "The remaining notes are on the crystal's structure and ground state.", "The gap of a halide in r²SCAN+rVV10 is typically 25 to 35% too narrow, by our tests."], "caution": "The crystal's structure or ground state is in some doubt; see the notes after the results.", "values": {"sites": {"Rb": {"Vzz_1e21_V_per_m2": 1.13, "asymmetry": 0.63, "isotope": "87Rb", "quadrupole_coupling_size_MHz": 3.64, "highest_NQR_line_MHz": 1.94}, "Hg1": {"Vzz_1e21_V_per_m2": -48.1, "asymmetry": 0.23, "Vzz_axis": "towards a neighbouring Br", "isotope": "201Hg", "quadrupole_coupling_size_MHz": 450, "highest_NQR_line_MHz": 227}, "Hg2": {"Vzz_1e21_V_per_m2": -28.5, "asymmetry": 0.55, "Vzz_axis": "at 19° to its shortest bond (to Br)", "isotope": "201Hg", "quadrupole_coupling_size_MHz": 266, "highest_NQR_line_MHz": 140}, "Br1": {"Vzz_1e21_V_per_m2": 48.2, "asymmetry": 0.06, "isotope": "79Br", "quadrupole_coupling_size_MHz": 360, "highest_NQR_line_MHz": 180}, "Br2": {"Vzz_1e21_V_per_m2": -19.1, "asymmetry": 0.41, "isotope": "79Br", "quadrupole_coupling_size_MHz": 143, "highest_NQR_line_MHz": 73.3}, "Br3": {"Vzz_1e21_V_per_m2": 37.5, "asymmetry": 0.28, "isotope": "79Br", "quadrupole_coupling_size_MHz": 280, "highest_NQR_line_MHz": 142}}}, "structure": {"cell": {"a": 15.459, "b": 10.814, "c": 5.91, "beta": 107.62}, "sites": [["Rb", "4i", 0.2684, 0, 1.0068], ["Hg", "2a", 0, 0, 0], ["Hg", "4h", 0, 0.3106, 0.5], ["Br", "4i", 0.1213, 0, 0.3845], ["Br", "4i", 0.3949, 0, 0.6124], ["Br", "8j", 0.1077, 0.2339, 0.8902]], "relaxed_in": "r²SCAN+rVV10", "starting_structure": "a calculated one from the Open Quantum Materials Database"}, "ground_state": {"method": "r²SCAN+rVV10", "program": "dft", "energy_above_hull_meV_per_atom": 41, "magnetic_order": "none"}, "notes_on_the_results": {"notes": ["We haven't compared a gradient at Hg1 and Hg2 with measurement, so the known error doesn't cover it.", "The remaining notes are on the crystal's structure and ground state.", "The crystal's relaxation moved far from the starting structure."]}, "run_times": {"this_property": ["r²SCAN+rVV10 single point with electric field gradients (13 atoms, 80 k-points): 38 s on 4 vCPUs (Intel Xeon)."]}}